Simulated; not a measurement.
{"material": "amorphous Hf₅₃La₃₈Zr₉ oxide", "nominal_atomic_percent": {"Hf": 18.86, "La": 13.52, "O": 64.41, "Zr": 3.2}, "how_its_cells_were_made": "The learned potential PET-MAD-S 1.6 cooled 6 melts of about 101 atoms (starting temperature 4400 to 4500 K) at 97 to 99 K/ps, with its pressure corrected to DFT's, to 45% of their starting temperature, and then to 300 K in a few ps. VASP, in r²SCAN+rVV10 without spin, then relaxed each glass's atoms and volume at 0 K. Springs kept the hot anions from pairing. So fast a quench leaves more disorder than a real glass has, and the composition may really crystallise or unmix.", "cell": "Number 2 of 6. One cell's values scatter about the glass's.", "atoms_in_the_cell": {"Hf": 19, "La": 14, "O": 65, "Zr": 3}, "structure": {"method": "A learned potential's quench, last relaxed in r²SCAN+rVV10 by our DFT code.", "cubic_cell_side_angstrom": 11.293, "positions_angstrom": {"Hf": [[10.55, 7.66, 2.44], [1.47, 2.08, 3.58], [9.28, 2.5, 9.07], [7.27, 6.14, 4.31], [1.48, 7.65, 4.65], [6.53, 8.22, 10.32], [1.47, 5.28, 2.52], [3.57, 9.66, 5.96], [6.18, 5.82, 0.65], [3.32, 10.21, 9.64], [0.7, 0.3, 7.84], [9.59, 4.6, 2.74], [10.08, 9.63, 10.95], [7.92, 6.0, 8.45], [10.08, 2.92, 5.94], [5.69, 3.41, 9.15], [3.74, 1.29, 6.92], [3.93, 4.35, 4.66], [7.4, 0.04, 9.87]], "La": [[4.52, 6.74, 7.49], [8.36, 9.09, 7.14], [2.84, 6.95, 11.04], [6.87, 2.55, 1.9], [10.86, 1.7, 0.8], [7.45, 9.92, 2.91], [4.56, 7.75, 3.08], [0.74, 8.16, 8.18], [10.67, 10.91, 4.94], [3.31, 3.02, 0.39], [7.21, 1.11, 5.97], [1.75, 10.28, 2.08], [10.68, 5.53, 10.4], [1.7, 4.0, 7.98]], "O": [[7.41, 11.06, 7.89], [8.84, 4.43, 9.31], [2.74, 3.73, 3.04], [2.43, 7.93, 6.43], [7.24, 2.06, 9.69], [3.15, 8.26, 9.07], [3.32, 2.34, 5.21], [10.5, 10.22, 7.48], [5.39, 5.74, 4.76], [6.98, 0.13, 0.69], [6.71, 7.91, 3.8], [5.9, 3.91, 11.27], [6.72, 0.79, 3.58], [3.77, 3.76, 9.45], [5.0, 10.23, 2.63], [9.17, 6.87, 3.68], [10.74, 1.92, 7.74], [5.34, 2.16, 7.57], [2.73, 0.51, 3.47], [3.38, 9.45, 0.37], [2.21, 1.69, 8.11], [11.05, 4.68, 6.63], [10.48, 5.85, 1.46], [5.62, 10.07, 10.13], [7.75, 6.48, 10.5], [7.39, 5.15, 2.38], [0.12, 10.73, 0.52], [1.74, 4.94, 0.57], [4.4, 5.93, 1.53], [6.21, 4.96, 8.1], [9.75, 6.86, 8.03], [11.14, 7.86, 5.95], [5.05, 8.44, 6.05], [4.76, 0.08, 5.5], [6.75, 7.71, 8.33], [0.12, 3.68, 2.89], [2.79, 6.13, 4.01], [9.2, 1.5, 4.9], [1.7, 10.86, 6.29], [1.4, 7.39, 2.03], [9.4, 0.55, 10.16], [1.71, 1.81, 1.38], [0.16, 9.03, 3.61], [5.1, 6.69, 10.31], [9.42, 9.0, 1.45], [2.84, 9.07, 4.1], [0.17, 6.12, 4.01], [0.08, 0.66, 3.02], [9.11, 4.44, 4.71], [9.08, 3.08, 1.63], [8.4, 10.14, 5.1], [1.35, 5.99, 9.16], [8.25, 9.4, 10.0], [3.89, 10.7, 7.78], [8.03, 6.41, 6.2], [3.35, 4.8, 6.54], [1.35, 10.41, 9.28], [4.74, 1.52, 1.67], [6.32, 7.96, 1.03], [5.42, 3.07, 3.9], [3.8, 0.67, 10.65], [8.46, 2.8, 7.19], [10.94, 3.14, 10.15], [0.53, 2.05, 5.36], [11.1, 8.05, 10.5]], "Zr": [[4.96, 10.97, 0.74], [10.07, 6.19, 5.8], [4.64, 1.13, 3.73]]}}, "density": {"method": "The volume that VASP's r²SCAN+rVV10 gave after the learned potential's quench.", "known_error": "It was 4% from the measured density (root mean square) in 45 oxide glasses and dense films.", "g_per_cm3": 7.67}, "thermal_conductivity": {"method": "Calculated by the harmonic theory of Allen and Feldman, in r²SCAN+rVV10 without spin, by our plane-wave PAW DFT code. That relaxed the cell's atoms again at its volume, to 0.003 eV/Å, and found its force constants by perturbation theory, at 500 eV and Γ. They were interpolated to 4×4×4 wavevectors, with the long-ranged forces of the Born charges. A mode's diffusivity sums its couplings to the others by the heat flux, and we gave that sum's delta function a Gaussian's standard deviation of 0.96 meV, which is four spacings of the lower half of the modes. The modes have Bose–Einstein statistics, and the structure is frozen at every temperature. Anharmonicity, the long free paths of sound waves, any electrons' heat and a film's interfaces are left out.", "known_error": "It usually reads low, and it failed its check on films. For about 55 bulk oxide glasses at room temperature, it gave a median 0.8 of the measured value, and 0.65 to 1.1 for eight in ten. About a quarter of those were measured as diffusivities, which we multiplied by our own heat capacities. For 19 oxide and nitride films the median was 0.8 too, but that range was 0.5 to 1.6, and it predicted the changes between one laboratory's films no better than assuming none. In–Zn and In–Ga–Zn oxides read 0.45 to 0.75, and no oxide of Hf or Zr could be checked. Other temperatures are nearly unchecked, and the cold values can be much lower still, as Si₃N₄'s was at 100 K.", "at_300_k_w_per_m_k": 0.743, "along_x_y_and_z_at_300_k_w_per_m_k": [0.735, 0.788, 0.706], "by_temperature_w_per_m_k": {"100 K": 0.399, "150 K": 0.532, "200 K": 0.628, "250 K": 0.696, "300 K": 0.743, "400 K": 0.8, "500 K": 0.831, "600 K": 0.85}}, "dielectric_response": {"method": "Perturbation theory in r²SCAN+rVV10 by our DFT code, on a shifted 2×2×2 mesh, with the ions' part from the harmonic modes at Γ. One soft mode can dominate that part in a cell.", "known_error": "These weren't themselves checked against measurements. In 356 oxide cells both constants were a median 2% above those of a method in VASP, whose static constant erred by about 25% against measured oxides. That one was 1.6 to 1.8 times too high for five of nine films with much La or Zr, and only 0.4 to 0.6 of the four highest measured constants, those of Nb₂O₅, SrTa₂O₆, LaLuO₃ and a bismuth borate.", "electronic_dielectric_constant": 4.23, "static_dielectric_constant": 20.5, "mean_born_charges_e": {"Hf": 4.78, "La": 4.22, "O": -2.52, "Zr": 4.64}}, "run_times": ["r²SCAN+rVV10 relaxation, perturbation theory with a field and Allen–Feldman sums in our DFT code (101 atoms): 863 s on 16 vCPUs (AMD EPYC)."]}